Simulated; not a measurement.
{"film": "amorphous In–Ga–Zn oxide (In:Ga:Zn = 2:1:3)", "defect": "one H in an oxygen vacancy", "method": "Plane-wave PAW DFT in our DFT code, at the one k-point (¼, ¼, ¼) and at the film's own fixed lattice. r²SCAN found the structures, with the middle of a smooth cutoff at 330 eV in the searches and then at 540 eV. HSE06, DD-PBE0 and HISS are single points at those structures, at 510 eV. DD-PBE0 has 1/ε∞ = 0.26 of exact exchange, by the film's calculated ε∞, and HISS is a double range-separated hybrid. An even number of electrons was relaxed without spin, and then tested for a lower magnetic state in r²SCAN, but in the hybrids only at saddles with a narrow gap. \"HSE06, relaxed\" is no single point, but has each structure converged again in HSE06. At each charge DFT relaxed starting structures about the site, and for a full shell that stayed there a learned potential proposed more. The lowest form at the site was taken, which needn't be the lowest in the cell. Where hops were searched, it then settled, step by step, into any lower minimum that it reaches with its electrons kept, either over less than 0.2 eV or, if that minimum is no hop away, by a way no higher than its lowest hop. Values are for the settled form unless they say otherwise. Only forms with the H on metal were searched, and a hydroxyl beside trapped electrons may lie lower. Further electrons count as the defect's if a metal within 4.2 Å of the H has a good share of them, so their trap may be a new bond beside it. Some starts at −1 moved metals or an O by 1 to 3 Å to make room for one, and how fast such a form arises is unknown. The learned potential followed up only the first round of those starts, and only where that gave a new or lower form. A formation energy has the Fermi level at the conduction edge, counts O from ½O₂ and H from ½H₂ at rest, and has Kumagai and Oba's correction for a charge's images. A level (q/q′) is the Fermi level at which those charges tie. Levels are counted from the same method's conduction edge in the perfect cell, with its atoms at rest, so a negative one is in the gap and a positive one in the band. A hop moves an O or H by over 1.5 Å to another site, or changes what an H is bonded to. It keeps any trapped electrons at every minimum and saddle on its way, and in r²SCAN has a barrier back of at least 0.15 eV. Its barrier is r²SCAN's highest saddle over the start, with no zero-point energy or correction for images. Where it has several, those within 0.1 eV of that one were tested too, and some lower ones, as where its prefactor is large. Its rate adds the waiting time over any of them that lengthens the wait by a quarter or more in some method. An untested one may still be the slowest. A rate is along that one way, and counts no time in any minimum but the start. A hop's end may fall further. A single hop may be undone, so these aren't the activation energies of diffusion. Rates are from harmonic transition-state theory with quantum modes and no thermal expansion, times Skodje and Truhlar's tunnelling factor for a parabolic barrier. A prefactor is one saddle's rate divided by exp(−barrier/kT), so it includes the zero-point energy, which the barrier leaves out. Every method's rate has r²SCAN's prefactor, in which any other mode within 15 cm⁻¹ of zero counts as 15. A site that has no such form, as one that traps nothing, has no value. A hop is a site's lowest of its sort in r²SCAN, even where the defect would sooner ionise. A site has no value where none of that sort was converged, and may have none where its search suggests a lower one, so those that have one needn't be typical. Nor has it one in a method in which the hop is shallow, with a filled level at its start or a counted saddle over the conduction edge or within 0.3 eV of it. Two sites of a cell that give the same values, as where they lead to one form, count once. Each quantity is over the sites that have it in all the methods shown, and a method that lacks over a fifth of its sites isn't shown. Sites are grouped by the metals about the vacant site, the hydroxyl's O or the hydride, and for a level about the O that was taken out.", "film's_making": "The film is modelled by 7 cubic, periodic and stoichiometric cells of 162 atoms, with no surface and no hydrogen of their own. A learned potential cooled each from a melt, at 10 K/ps from 1,900 to 700 K, at no pressure. 3 more of this film's cells were dropped for beginning to crystallise. r²SCAN relaxed the cells to zero pressure, though a cube keeps a shear stress of about 1 GPa, and aged them: it put a vacancy (neutral, and +2) or a proton at each O, or a hydride beside each metal atom, relaxed, undid that and relaxed again, and kept any form that was over 0.04 eV lower with no O–O or metal–metal bond. A wider search can still find lower ones. A sputtered or ALD film isn't made so, and its structure may differ.", "known_errors": {"levels": "At 34 sites r²SCAN's search was repeated with twice the effort and another seed. Of their 60 forms, 49 kept their energy within 0.05 eV. Seven came out lower, by up to 0.4 eV (about 30% of r²SCAN's gap), and four higher, by up to 0.75. Forms in five compositions were relaxed again in cells eight times as large, in r²SCAN at the lower cutoff and with no new search. Some bare vacancies then gave their electrons to the band, and fell by 0.4 to 1.5 eV (30% of r²SCAN's gap or more), so the small cell can hold forms that a film wouldn't. They were all three neutral ones whose filled level lay within 0.3 eV of the conduction edge, three of 13 from there to 0.7, and seven of nine at +1 within 0.6, but none of 13 deeper forms. With electrons kept at the defect, 39 levels moved by 0.05 eV (root mean square; 4% of that gap), and 81 formation energies by 0.06, but 20 others, in which more than five atoms move over 0.5 Å, by 0.18 (15%). At the same structures, 16 r²SCAN levels differed in VASP by 0.04 eV, and 40 formation energies by 0.07 (root mean squares; 3 and 5% of the gap). From each method's conduction edge, 29 levels lay on average 0.57 eV higher in r²SCAN than in the RPA with G₀W₀'s edge, and 0.40 higher in HSE06 (19 and 14% of G₀W₀'s gap). DD-PBE0's and HISS's differed from the RPA's by 2 and 5% of it (root mean squares), though their gaps are 17% wider. Those tests were made before starts that rearrange the film were added at −1. With about twice the starts, that form's energy then stayed within 0.05 eV at 11 of 16 sites, fell at two, by up to 0.7 eV (about half of r²SCAN's gap), and rose at three, by up to 0.5. In cells eight times as large, 20 forms with two electrons trapped beside one H were relaxed again too. Five of the nine whose filled level lay over r²SCAN's conduction edge or within 0.3 eV of it gave them to the band, but none of 11 deeper ones. With their electrons kept, their levels moved by 0.05 eV (root mean square; 3% of r²SCAN's gap). ", "hops": "At 34 sites r²SCAN's search was repeated with twice the effort and another seed. Of their 50 lowest barriers, 37 stayed within 0.05 eV. The rest moved by a median of 24%, and three several-fold, mostly as the defect began in another form. At the full cutoff and with opposite finite differences, 12 hops' r²SCAN prefactors moved by 0.08 of a decade (root mean square; 20%), but the harmonic approximation itself wasn't tested. Converged again in cells eight times as large, in r²SCAN at the lower cutoff, 61 barriers moved by 0.10 eV (root mean square; 12% of their mean), and most where the defect rearranges the film widely. Nine more had saddles whose filled level lay over r²SCAN's conduction edge or within 0.3 eV of it, and at least four of those ionised. Even with their electrons kept at the defect, the nine fell by 25% on average (17% in HSE06 at those structures), and two by over 75%. At the same structures, 31 r²SCAN barriers differed in VASP by 0.05 eV (root mean square; 6%). Against the RPA at the same structures, 36 barriers of defects with H were on average 12% lower in r²SCAN, and 7 to 8% in HSE06 and DD-PBE0, while HISS's scattered by 12%. For 24 of bare vacancies, the root mean square difference was 5% in HSE06 and DD-PBE0, 10% in r²SCAN and 14% in HISS."}, "lab_check": {"levels": "We found no measured thermodynamic level or formation energy of this defect in an amorphous film, so those and their trends with composition are unchecked. In crystalline ZnO, r²SCAN makes H on an O site a shallow donor, as is observed. Five of hydrogen's harmonic wavenumbers in crystalline ZnO and In₂O₃ were 5.3% from measured ones in r²SCAN (root mean square, with the stretches' anharmonicity taken out), which just misses our bar of 5%. This defect's two were 8% low and 5% high. HSE06's gap of amorphous InGaZnO₄ is 21% under measured ones, and DD-PBE0's and HISS's are 8 to 9% over.", "hops": "We found no measured barrier or rate that is known to be this defect's, so these values are unchecked. Models of films' anneals and transistors' drift that were built on like calculations have missed their tests against measurements."}, "density_g/cm³": 6.06, "sites": "21 in 7 cells, each chosen at random, apart from its cell's others", "of_which_are_in_a_lower_form_of_their_cell,_to_which_the_defect_led,_and_needn't_be_typical": 1, "mean_gap_eV": {"r²SCAN": 1.09, "HSE06": 2.2, "DD-PBE0": 2.99, "HISS": 3.1, "HSE06, relaxed": 2.25}, "sites_that_trap_no_further_electrons_in_r²SCAN,_which_alone_searched_them": 0, "other_sites_by_their_stable_charge_at_the_conduction_edge,_before_any_hop": {"r²SCAN": {"+1": 21}, "HSE06": {"+1": 21}, "DD-PBE0": {"+1": 20, "−1": 1}, "HISS": {"+1": 20, "−1": 1}, "HSE06, relaxed": {"+1": 17}}, "sites_whose_lowest_way_out_found_in_r²SCAN_is_to_ionise,_by_charge": {"+1": 6}, "the level (+1/−1) from the conduction edge, in eV": {"sites": 17, "mean": {"r²SCAN": 0.98, "HSE06": 0.81, "DD-PBE0": 0.47, "HISS": 0.52, "HSE06, relaxed": 0.77}, "standard_deviation": {"r²SCAN": 0.27, "HSE06": 0.28, "DD-PBE0": 0.28, "HISS": 0.28, "HSE06, relaxed": 0.28}, "least": {"r²SCAN": 0.56, "HSE06": 0.38, "DD-PBE0": 0.04, "HISS": 0.05, "HSE06, relaxed": 0.35}, "most": {"r²SCAN": 1.66, "HSE06": 1.49, "DD-PBE0": 1.15, "HISS": 1.17, "HSE06, relaxed": 1.45}, "note": "At 13 of those 17 sites it rests on a form that is shallow in r²SCAN, with a filled level over the conduction edge or within 0.3 eV of it, and half or more of such forms ionised in a larger cell."}, "the level (+1/−1) from the conduction edge once each charge has made the most downhill of its lowest few hops, if any, in eV": {"sites": 21, "mean": {"r²SCAN": 1.02, "HSE06": 0.86, "DD-PBE0": 0.53, "HISS": 0.54}, "standard_deviation": {"r²SCAN": 0.3, "HSE06": 0.3, "DD-PBE0": 0.3, "HISS": 0.31}, "least": {"r²SCAN": 0.32, "HSE06": 0.13, "DD-PBE0": -0.21, "HISS": -0.21}, "most": {"r²SCAN": 1.66, "HSE06": 1.49, "DD-PBE0": 1.15, "HISS": 1.17}, "note": "At 16 of those 21 sites it rests on a form that is shallow in r²SCAN, with a filled level over the conduction edge or within 0.3 eV of it, and half or more of such forms ionised in a larger cell."}, "the formation energy at charge +1, in eV": {"sites": 21, "mean": {"r²SCAN": 2.88, "HSE06": 2.87, "DD-PBE0": 3.23, "HISS": 3.46, "HSE06, relaxed": 2.9}, "standard_deviation": {"r²SCAN": 0.37, "HSE06": 0.39, "DD-PBE0": 0.4, "HISS": 0.42, "HSE06, relaxed": 0.39}, "least": {"r²SCAN": 2.38, "HSE06": 2.34, "DD-PBE0": 2.69, "HISS": 2.78, "HSE06, relaxed": 2.37}, "most": {"r²SCAN": 3.92, "HSE06": 4.0, "DD-PBE0": 4.36, "HISS": 4.68, "HSE06, relaxed": 4.01}}, "the formation energy at charge −1, in eV": {"sites": 17, "mean": {"r²SCAN": 4.82, "HSE06": 4.45, "DD-PBE0": 4.13, "HISS": 4.46, "HSE06, relaxed": 4.4}, "standard_deviation": {"r²SCAN": 0.51, "HSE06": 0.55, "DD-PBE0": 0.55, "HISS": 0.59, "HSE06, relaxed": 0.55}, "least": {"r²SCAN": 3.8, "HSE06": 3.24, "DD-PBE0": 2.9, "HISS": 3.0, "HSE06, relaxed": 3.2}, "most": {"r²SCAN": 5.99, "HSE06": 5.64, "DD-PBE0": 5.32, "HISS": 5.6, "HSE06, relaxed": 5.62}, "note": "At 13 of those 17 sites it rests on a form that is shallow in r²SCAN, with a filled level over the conduction edge or within 0.3 eV of it, and half or more of such forms ionised in a larger cell."}, "the trapped electrons' Kohn–Sham level, where it's the highest filled one, at charge −1, from the conduction edge, in eV": {"sites": 17, "mean": {"r²SCAN": -0.09, "HSE06": -0.66, "DD-PBE0": -1.38, "HISS": -1.14, "HSE06, relaxed": -0.76}, "standard_deviation": {"r²SCAN": 0.26, "HSE06": 0.36, "DD-PBE0": 0.38, "HISS": 0.46, "HSE06, relaxed": 0.27}, "least": {"r²SCAN": -0.46, "HSE06": -1.11, "DD-PBE0": -1.84, "HISS": -1.66, "HSE06, relaxed": -1.08}, "most": {"r²SCAN": 0.5, "HSE06": 0.21, "DD-PBE0": -0.43, "HISS": -0.01, "HSE06, relaxed": -0.14}, "note": "It leaves out any site whose level is buried in the valence band in one of these methods, and so may be too shallow. At 13 of those 17 sites it rests on a form that is shallow in r²SCAN, with a filled level over the conduction edge or within 0.3 eV of it, and half or more of such forms ionised in a larger cell."}, "the energy of filling the same site's vacancy from H₂, from charge 0 to +1, for each H and with electrons at the conduction edge, in eV": {"sites": 18, "mean": {"r²SCAN": -0.71, "HSE06": -0.49, "DD-PBE0": -0.18, "HISS": -0.33, "HSE06, relaxed": -0.45}, "standard_deviation": {"r²SCAN": 0.45, "HSE06": 0.46, "DD-PBE0": 0.46, "HISS": 0.47, "HSE06, relaxed": 0.47}, "least": {"r²SCAN": -1.35, "HSE06": -1.13, "DD-PBE0": -0.82, "HISS": -1.02, "HSE06, relaxed": -1.1}, "most": {"r²SCAN": 0.52, "HSE06": 0.78, "DD-PBE0": 1.09, "HISS": 0.95, "HSE06, relaxed": 0.89}}, "the energy of filling the same site's vacancy from H₂, from charge +2 to +1, for each H and with electrons at the conduction edge, in eV": {"sites": 17, "mean": {"r²SCAN": -0.23, "HSE06": -0.4, "DD-PBE0": -0.75, "HISS": -0.84, "HSE06, relaxed": -0.42}, "standard_deviation": {"r²SCAN": 0.41, "HSE06": 0.43, "DD-PBE0": 0.44, "HISS": 0.49, "HSE06, relaxed": 0.43}, "least": {"r²SCAN": -1.05, "HSE06": -1.28, "DD-PBE0": -1.64, "HISS": -1.76, "HSE06, relaxed": -1.29}, "most": {"r²SCAN": 0.43, "HSE06": 0.34, "DD-PBE0": 0.0, "HISS": 0.09, "HSE06, relaxed": 0.33}}, "the barrier of the lowest hop found at charge +1 (H moves among the metals), in eV": {"sites": 18, "mean": {"r²SCAN": 1.69, "HSE06": 1.75, "DD-PBE0": 1.76, "HISS": 1.89, "HSE06, relaxed": 1.75}, "standard_deviation": {"r²SCAN": 0.77, "HSE06": 0.8, "DD-PBE0": 0.8, "HISS": 0.87, "HSE06, relaxed": 0.79}, "least": {"r²SCAN": 0.33, "HSE06": 0.29, "DD-PBE0": 0.3, "HISS": 0.35, "HSE06, relaxed": 0.29}, "most": {"r²SCAN": 2.46, "HSE06": 2.54, "DD-PBE0": 2.56, "HISS": 2.94, "HSE06, relaxed": 2.52}, "note": "In r²SCAN the defect would probably ionise first at 5 of them."}, "log10 of the rate per second of the lowest hop found at charge +1 (H moves among the metals), at 100 °C": {"sites": 18, "mean": {"r²SCAN": -9.5, "HSE06": -10.4, "DD-PBE0": -10.5, "HISS": -12.3, "HSE06, relaxed": -10.3}, "standard_deviation": {"r²SCAN": 10.2, "HSE06": 10.6, "DD-PBE0": 10.7, "HISS": 11.5, "HSE06, relaxed": 10.5}}, "log10 of the rate per second of the lowest hop found at charge +1 (H moves among the metals), at 250 °C": {"sites": 18, "mean": {"r²SCAN": -3.0, "HSE06": -3.6, "DD-PBE0": -3.7, "HISS": -5.0, "HSE06, relaxed": -3.6}, "standard_deviation": {"r²SCAN": 7.2, "HSE06": 7.5, "DD-PBE0": 7.5, "HISS": 8.2, "HSE06, relaxed": 7.5}}, "log10 of the rate per second of the lowest hop found at charge +1 (H moves among the metals), at 400 °C": {"sites": 18, "mean": {"r²SCAN": 0.6, "HSE06": 0.1, "DD-PBE0": 0.1, "HISS": -0.9, "HSE06, relaxed": 0.2}, "standard_deviation": {"r²SCAN": 5.6, "HSE06": 5.8, "DD-PBE0": 5.8, "HISS": 6.3, "HSE06, relaxed": 5.8}}, "the barrier of the lowest hop found at charge +1 (from H on metal to a hydroxyl), in eV": {"sites": 20, "mean": {"r²SCAN": 1.22, "HSE06": 1.29, "DD-PBE0": 1.31, "HISS": 1.51, "HSE06, relaxed": 1.29}, "standard_deviation": {"r²SCAN": 0.3, "HSE06": 0.32, "DD-PBE0": 0.33, "HISS": 0.38, "HSE06, relaxed": 0.32}, "least": {"r²SCAN": 0.65, "HSE06": 0.67, "DD-PBE0": 0.67, "HISS": 0.71, "HSE06, relaxed": 0.67}, "most": {"r²SCAN": 1.63, "HSE06": 1.77, "DD-PBE0": 1.81, "HISS": 2.22, "HSE06, relaxed": 1.78}, "note": "In r²SCAN the defect would probably ionise first at 5 of them."}, "log10 of the rate per second of the lowest hop found at charge +1 (from H on metal to a hydroxyl), at 100 °C": {"sites": 19, "mean": {"r²SCAN": -2.4, "HSE06": -3.4, "DD-PBE0": -3.8, "HISS": -6.4, "HSE06, relaxed": -3.5}, "standard_deviation": {"r²SCAN": 4.0, "HSE06": 4.2, "DD-PBE0": 4.2, "HISS": 4.6, "HSE06, relaxed": 4.2}}, "log10 of the rate per second of the lowest hop found at charge +1 (from H on metal to a hydroxyl), at 250 °C": {"sites": 19, "mean": {"r²SCAN": 2.0, "HSE06": 1.2, "DD-PBE0": 1.0, "HISS": -0.9, "HSE06, relaxed": 1.2}, "standard_deviation": {"r²SCAN": 3.0, "HSE06": 3.0, "DD-PBE0": 3.1, "HISS": 3.3, "HSE06, relaxed": 3.0}}, "log10 of the rate per second of the lowest hop found at charge +1 (from H on metal to a hydroxyl), at 400 °C": {"sites": 19, "mean": {"r²SCAN": 4.5, "HSE06": 3.9, "DD-PBE0": 3.7, "HISS": 2.2, "HSE06, relaxed": 3.9}, "standard_deviation": {"r²SCAN": 2.4, "HSE06": 2.4, "DD-PBE0": 2.4, "HISS": 2.6, "HSE06, relaxed": 2.4}}}